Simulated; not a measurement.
{"formula": "Li2Yb5O4(BO3)3", "space_group": "P2_1/m", "property": "effective masses", "method": {"name": "r²SCAN without spin–orbit coupling or phonons, as the bare bands' conductivity masses, averaged over each edge's carriers at 300 K", "program": "The DFT code and BoltzTraP2 26.3.1"}, "notes": ["A carrier's mass is the harmonic mean over directions.", "The distance to the next band is the least at one k-point, among the states within 0.1 eV of the edge.", "A density-of-states mass is that of one band with both spins which would hold as many carriers.", "Spin–orbit coupling on its heavy atoms can change the masses markedly.", "The moments are held in their order, which a real crystal may have lost at 300 K. Another order, even of nearly the same energy, can halve or double a heavy mass.", "Values are capped at 50 mₑ. A heavier mass is only rough, and the interpolation's noise can make it far too light.", "Coordinates of k are in the reciprocal axes of the conventional cell.", "The remaining notes are on the crystal's structure and ground state.", "r²SCAN binds trivalent Yb too weakly, by about 0.6 eV for each Yb atom beyond its usual error, and divalent YbCl₂ by 0.4, in our tests against measurement. It also puts Yb's filled 4f levels too high, which narrows the gap of a compound of divalent Yb or closes it.", "Beside the open 4f shell of trivalent Ce, Eu or Yb, the gap in r²SCAN usually opens at the 4f levels, and was 4 to 8 times too narrow in our tests on five oxides.", "With spin–orbit coupling a gap in r²SCAN is usually too narrow, so it needn't be nearer the real one than the gap without.", "r²SCAN can choose the wrong magnetic order, or give one to a crystal that really has none."], "caution": "Some of these results are doubtful; see the notes after them.", "structure": {"cell": {"a": 10.101, "b": 3.518, "c": 15.563, "beta": 105.1}, "sites": [["Li", "2e", 0.1144, 0.25, 0.054], ["Li", "2e", 0.7419, 0.25, 0.749], ["Yb", "2e", 0.0198, 0.25, 0.3013], ["Yb", "2e", 0.1406, 0.25, 0.5622], ["Yb", "2e", 0.3121, 0.25, 0.7941], ["Yb", "2e", 0.5361, 0.25, 0.3722], ["Yb", "2e", 0.6441, 0.25, 0.9988], ["B", "2e", 0.4066, 0.25, 0.1834], ["B", "2e", 0.7133, 0.25, 0.5765], ["B", "2e", 0.9094, 0.25, 0.1098], ["O", "2e", 0.0403, 0.25, 0.1615], ["O", "2e", 0.1101, 0.25, 0.7038], ["O", "2e", 0.3313, 0.25, 0.0963], ["O", "2e", 0.3458, 0.25, 0.2525], ["O", "2e", 0.3505, 0.25, 0.6548], ["O", "2e", 0.4197, 0.25, 0.9378], ["O", "2e", 0.5491, 0.25, 0.2078], ["O", "2e", 0.5804, 0.25, 0.5843], ["O", "2e", 0.7359, 0.25, 0.4925], ["O", "2e", 0.7962, 0.25, 0.1478], ["O", "2e", 0.8221, 0.25, 0.6523], ["O", "2e", 0.8779, 0.25, 0.0182], ["O", "2e", 0.9856, 0.25, 0.4321]], "relaxed_in": "r²SCAN", "starting_structure": "a measured one from the Crystallography Open Database"}, "values": {"electron_mass_mₑ": "over 50", "electron_masses_by_direction_mₑ": {"along b": "over 50", "at 4° from a": "over 50", "at 4° from the normal to the ab plane": "over 50"}, "electron_density_of_states_mass_mₑ": 21, "effective_density_of_conduction_states_at_300_K_per_cm3": 2.4e+21, "conduction_bottom_at": "zone-boundary point k = (0, 0.5, 0.5)", "distance_to_the_next_conduction_band_of_its_spin_eV": 0.0, "distance_to_the_conduction_bottom_of_the_other_spin_eV": 0.04, "hole_mass_mₑ": 19, "hole_masses_by_direction_mₑ": {"along b": 6.4, "at 11° from the normal to the bc plane": "over 50", "at 11° from c": "over 50"}, "hole_density_of_states_mass_mₑ": 7.9, "effective_density_of_valence_states_at_300_K_per_cm3": 5.5e+20, "valence_top_at": "Γ", "distance_to_the_next_valence_band_of_its_spin_eV": 0.07, "distance_to_the_valence_top_of_the_other_spin_eV": 0.01}, "ground_state": {"method": "r²SCAN", "program": "dft", "energy_above_hull_meV_per_atom": 11, "magnetic_order": "ferrimagnetic", "kind_of_order_is_decided_in_this_method": false}, "notes_on_the_results": {"notes": ["Electrons, whose edge lies at the zone-boundary point k = (0, 0.5, 0.5): 170 mₑ along b, 5200 at 4° from a and 7400 at 4° from the normal to the ab plane, with a harmonic mean of 480. Their density-of-states mass, that of one band with both spins which would hold as many carriers as all their valleys do, is 20.7 mₑ. At the edge's own wavevector, the next band of its spin lies 0.02 eV higher. Among the states within 0.1 eV of the edge, that vertical distance falls to zero. The other spin's edge lies about 0.04 eV higher.", "Holes, whose edge lies at Γ: 6.38 mₑ along b, 490 at 11° from the normal to the bc plane and 1000 at 11° from c, with a harmonic mean of 18.8. Their density-of-states mass, that of one band with both spins which would hold as many carriers as all their valleys do, is 7.87 mₑ. At the edge's own wavevector, the next band of its spin lies 0.11 eV lower. Among the states within 0.1 eV of the edge, that vertical distance falls to about 0.07 eV. The other spin's edge lies about 0.01 eV lower.", "The remaining notes are on the crystal's structure and ground state.", "The magnetic order is undecided, since the lowest states are too close to rank with confidence.", "The ground state's band edges weren't searched for again with spin–orbit coupling, so its gap with that may be too wide."], "on_the_method": {"known_error": "We have no test on magnets or on bands as narrow as its electrons' and holes', whose masses depend strongly on the functional, and whose real carriers often hop as small polarons."}}, "run_times": {"this_property": ["r²SCAN single point with band energies, 6 runs (46 atoms, 72 k-points, spin-polarised): from 2.1 min (bands at 36 k-points) to 4.8 min (bands at 160 k-points) on 16 vCPUs (AMD EPYC), summing to 23 min.", "BoltzTraP2, band interpolation and Boltzmann transport (46 atoms, 27 bands, 84 irreducible k-points): 8 s on 4 vCPUs (AMD EPYC).", "Together these used 6.1 vCPU-hours."]}}